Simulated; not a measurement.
{"formula": "SrAu9Bi2", "space_group": "R-3m", "property": "Bader charges", "method": {"name": "r²SCAN, with Bader's analysis of the density", "program": "our DFT code", "known_error": "In our tests on over 100 crystals, our DFT code's and VASP's mean charges of an element differed by 0.01 e in the median, and by about 0.3 e at most, in perchlorates, where our DFT code's match a calculation with all the electrons."}, "notes": ["A Bader charge is not an oxidation state: in a salt it's usually smaller, and in an alloy it also counts how the atoms share the space.", "Our own script averages the atoms' charges, and gives any maximum of the density on a bond between two like atoms of a non-metal or metalloid to those atoms.", "Electrons between the atoms, as in an electride, count as an atom's unless the density has a maximum there.", "The values leave out spin–orbit coupling."], "values": {"mean_charges_e": {"Sr": 1.52, "Au": -0.27, "Bi": 0.47}, "mean_basin_volumes_Å3": {"Sr": 18.8, "Au": 20.9, "Bi": 25.3}}, "structure": {"cell": {"a": 5.667, "c": 27.77}, "sites": [["Sr", "3a", 0, 0, 0], ["Au", "3b", 0, 0, 0.5], ["Au", "6c", 0, 0, 0.3334], ["Au", "18h", 0.1655, 0.8345, 0.2504], ["Bi", "6c", 0, 0, 0.1492]], "relaxed_in": "r²SCAN", "starting_structure": "a calculated one from the Alexandria database"}, "ground_state": {"method": "r²SCAN", "program": "our DFT code", "energy_above_hull_meV_per_atom": 16, "magnetic_order": "none"}, "run_times": {"this_property": ["Our DFT code, r²SCAN single point with Bader charges (12 atoms, 392 k-points): 37 s on 4 vCPUs (AMD EPYC)."]}}